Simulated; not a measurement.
{"formula": "HfW2O8", "space_group": "P2_13", "property": "band gap", "method": {"name": "HSE06, without phonons or spin–orbit coupling, but for the values that name the coupling", "program": "dft"}, "notes": ["HSE06's band edges were sought on its k-mesh, at points where the ground state's bands lie at or near their edges, and where its own levels pointed to a narrower gap. So a place that symmetry doesn't fix is usually taken from those bands, and is only rough.", "The change that spin–orbit coupling makes to the gap is from HSE06 made self-consistent with it.", "Coordinates of k are in the reciprocal axes of the conventional cell."], "structure": {"cell": {"a": 9.171}, "sites": [["Hf", "4a", 0.2515, 0.2515, 0.2515], ["W", "4a", 0.5913, 0.5913, 0.5913], ["W", "4a", 0.8509, 0.8509, 0.8509], ["O", "4a", 0.4834, 0.4834, 0.4834], ["O", "4a", 0.7418, 0.7418, 0.7418], ["O", "12b", 0.038, 0.8069, 0.8178], ["O", "12b", 0.0446, 0.3028, 0.188]], "relaxed_in": "r²SCAN", "starting_structure": "a calculated one from the Materials Project"}, "values": {"band_gap_eV": 5.46, "gap_type": "indirect", "valence_top_at": "R", "conduction_bottom_at": "near k = (0.45, 0, 0)", "least_direct_gap_eV": 5.53, "least_direct_gap_at": "near k = (0.45, 0, 0)", "band_gap_with_spin_orbit_eV": 5.4, "least_direct_gap_with_spin_orbit_eV": 5.48}, "ground_state": {"method": "r²SCAN", "program": "dft", "energy_above_hull_meV_per_atom": 40, "band_gap_eV": 4.4, "band_gap_with_spin_orbit_eV": 4.33, "magnetic_order": "none"}, "notes_on_the_results": {"on_the_method": {"known_error": "In our tests on 35 oxides of early transition metals to which it gave over 4 eV, HSE06's gap was always wider than the measured one, mostly an edge of absorption, by 1.0 eV on average."}}, "run_times": {"this_property": ["HSE06 single point with band energies, 2 runs (44 atoms, 2×2×2 k-mesh): 28 s (bands at 1 k-point) and 1.7 min (bands at 3 k-points) on 16 vCPUs.", "HSE06+SOC single point with band energies (44 atoms, 2×2×2 k-mesh, bands at 3 k-points): 6.8 min on 32 vCPUs (AMD EPYC).", "Together these used 4.2 vCPU-hours."]}}